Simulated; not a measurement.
{"formula": "CsCuZrS3", "space_group": "Cmcm", "property": "a calculation that gave no result", "of": "relaxed structure and ground state", "method": {"name": "AM05", "program": "VASP 6.6.1", "in_general": "The crystal is relaxed with density functional theory in VASP, a plane-wave PAW code, using AM05, a GGA functional, with spin. DFT starts from a learned potential's guess (PET-MAD or PET-OMat) where that lies near the starting structure, and from the starting structure too where the guess goes far. A few collinear magnetic orders are tried wherever a moment survives, and the relaxation keeps the starting symmetry unless such an order lowers it. All this is at 0 K, for perfectly ordered crystals, without zero-point energy, spin–orbit coupling, a Hubbard U or long-range dispersion forces. VASP gives the energies, forces and stresses, and our own optimiser moves the atoms and the cell, with the stress corrected for the finite cutoff."}, "notes": ["Its times may leave out other runs that it had begun."], "structure": {"relaxed_in": null, "starting_structure": "a calculated one from the Alexandria database", "before_relaxation": {"space_group": "Cmcm", "cell": {"a": 3.808, "b": 15.649, "c": 9.885}, "sites": [["Cs", "4c", 0, 0.2571, 0.25], ["Cu", "4c", 0, 0.532, 0.25], ["Zr", "4a", 0, 0, 0], ["S", "4c", 0, 0.9441, 0.25], ["S", "8f", 0, 0.3905, 0.5526]]}}, "notes_on_the_results": {"notes": ["The electrons did not reach self-consistency."]}, "run_times": {"this_calculation": ["The learned potential PET-MAD, first guess at the structure, which DFT may not use (12 atoms): 10 s on 4 vCPUs (Intel Xeon).", "VASP, AM05 single point (12 atoms, 20 k-points, spin-polarised, light settings): 2.0 min on 16 vCPUs (AMD EPYC).", "The learned potential PET-OMat, finite-difference Hessian to precondition DFT's relaxation (12 atoms): 10 s on 4 vCPUs (AMD EPYC).", "VASP, AM05 relaxation, with its SCF unconverged (12 atoms, 48 k-points): 5.9 min on 16 vCPUs (Intel Xeon).", "VASP, check of an input that wasn't run, unfinished, 2 runs: 2 s each on 16 vCPUs (AMD EPYC).", "VASP, AM05 relaxation (12 atoms, 48 k-points, 4 steps): 6.3 min on 16 vCPUs (AMD EPYC).", "VASP, AM05 single point, with its SCF unconverged, 2 runs (12 atoms, 80 k-points): 8.6 to 8.9 min each on 16 vCPUs (AMD EPYC).", "Together these used 8.5 vCPU-hours."]}}